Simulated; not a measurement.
{"series": "Binding of C₂H₃N₃, to give Pb(II) with n × 1,2,4-triazole, at a net charge of +2", "what_changes": "the number of ligands, n", "about": "These values are gathered from the members' own records, and the series may have further members that aren't given here. A pair of members is compared in the methods that have both. The methods disagree on it if two put it in opposite orders, each by more than any stated margin, and it's otherwise too close to tell if one is within that margin. Signs are counted likewise. A percentage is null where the mean size is within the margin. Agreement between methods doesn't show that they're right.", "quantities": [{"quantity": "log₁₀ K of binding, with 12 outer waters", "methods_and_checks": ["Single points in def2-TZVPD and SMD water, with any CCSD(T) in a local approximation (DLPNO) and near its basis limit, on B3LYP-D4's structures and vibrations of the lowest forms that a learned potential proposed, at 25 °C. Any CCSD(T) has ωB97M-V's outer waters. All methods share their arrangements, which scatter by about 6 kJ/mol a solute, so small differences between members may be chance. Against 553 binding constants that were measured, or follow from measured constants, ωB97M-V's values with 12 outer waters were 2.5 powers of ten off on average (50% of their mean size), with a mean error of +1.8. The other methods' average misses were: PBE0-D3(BJ) 3.3, r²SCAN-D4 2.9, CCSD(T) 2.5 (on 131). Between like-charged cases that differ only in the ion or the ligand, the 2741 changes were off by 67% of their measured mean size, and 92% of the 1754 of a power of ten or more had the right sign. Within one oxidation state, the 2708 changes were off by 67% of their measured mean size, and 92% of the 1736 of a power of ten or more had the right sign. The check of ωB97M-V, whose marks were 2 powers of ten, 50% and 85%, was missed."], "members": [{"member": "n = 1", "note": "[Pb(H₂O)₆]²⁺ + C₂H₃N₃ ⇌ [Pb(C₂H₃N₃)(H₂O)₅]²⁺ + H₂O.", "ωB97M-V": 2.9, "PBE0-D3(BJ)": 0.5, "r²SCAN-D4": 1.5}, {"member": "n = 2", "note": "[Pb(C₂H₃N₃)(H₂O)₅]²⁺ + C₂H₃N₃ ⇌ [Pb(C₂H₃N₃)₂(H₂O)₃]²⁺ + 2 H₂O.", "ωB97M-V": -1.2, "PBE0-D3(BJ)": 0.8, "r²SCAN-D4": -0.3, "CCSD(T)": -0.5}], "agreement": {"margin": 0.5, "all methods": {"on_each_member's_sign": {"agree": 0, "disagree": 1, "too_close_to_tell": 1}, "on_each_pair's_order": {"agree": 0, "disagree": 0, "too_close_to_tell": 1}}, "PBE0-D3(BJ) against ωB97M-V": {"on_each_member's_sign": {"agree": 0, "disagree": 1, "too_close_to_tell": 1}, "on_each_pair's_order": {"agree": 0, "disagree": 0, "too_close_to_tell": 1}, "mean_difference": -0.2, "mean_absolute_difference_as_percent_of_the_mean_size": 107.3, "mean_absolute_difference_in_changes_between_members_as_percent_of_their_mean_size": 107.3}, "r²SCAN-D4 against ωB97M-V": {"on_each_member's_sign": {"agree": 1, "disagree": 0, "too_close_to_tell": 1}, "on_each_pair's_order": {"agree": 1, "disagree": 0}, "mean_difference": -0.25, "mean_absolute_difference_as_percent_of_the_mean_size": 56.1, "mean_absolute_difference_in_changes_between_members_as_percent_of_their_mean_size": 56.1}}}, {"quantity": "log₁₀ K of binding, with no outer waters", "methods_and_checks": ["Single points in def2-TZVPD and SMD water, with any CCSD(T) in a local approximation (DLPNO) and near its basis limit, on B3LYP-D4's structures and vibrations of the lowest forms that a learned potential proposed, at 25 °C. Each species' form was chosen by ωB97M-V, allowing for outer waters, and so needn't be its lowest without them, or in another method. Against 553 binding constants that were measured, or follow from measured constants, ωB97M-V's values with no outer waters were 9.3 powers of ten off on average (185% of their mean size), with a mean error of +9.3. The other methods' average misses were: PBE0-D3(BJ) 10.0, r²SCAN-D4 10.1, LC-ωPBE-D3(BJ) 10.4, CCSD(T) 9.1 (on 188). Between like-charged cases that differ only in the ion or the ligand, the 2741 changes were off by 121% of their measured mean size, and 93% of the 1754 of a power of ten or more had the right sign. Within one oxidation state, the 2708 changes were off by 120% of their measured mean size, and 93% of the 1736 of a power of ten or more had the right sign. The check of ωB97M-V, whose marks were 2 powers of ten, 50% and 85%, was missed."], "members": [{"member": "n = 1", "note": "[Pb(H₂O)₆]²⁺ + C₂H₃N₃ ⇌ [Pb(C₂H₃N₃)(H₂O)₅]²⁺ + H₂O.", "ωB97M-V": -1.2, "PBE0-D3(BJ)": -0.9, "r²SCAN-D4": -1.5, "LC-ωPBE-D3(BJ)": -0.4, "CCSD(T)": -0.9}, {"member": "n = 2", "note": "[Pb(C₂H₃N₃)(H₂O)₅]²⁺ + C₂H₃N₃ ⇌ [Pb(C₂H₃N₃)₂(H₂O)₃]²⁺ + 2 H₂O.", "ωB97M-V": -0.8, "PBE0-D3(BJ)": 0.4, "r²SCAN-D4": -0.6, "LC-ωPBE-D3(BJ)": 0.6, "CCSD(T)": -0.1}], "agreement": {"margin": 0.5, "all methods": {"on_each_member's_sign": {"agree": 0, "disagree": 1, "too_close_to_tell": 1}, "on_each_pair's_order": {"agree": 0, "disagree": 0, "too_close_to_tell": 1}}, "PBE0-D3(BJ) against ωB97M-V": {"on_each_member's_sign": {"agree": 1, "disagree": 0, "too_close_to_tell": 1}, "on_each_pair's_order": {"agree": 0, "disagree": 0, "too_close_to_tell": 1}, "mean_difference": 0.75, "mean_absolute_difference_as_percent_of_the_mean_size": 75.0, "mean_absolute_difference_in_changes_between_members_as_percent_of_their_mean_size": null}, "r²SCAN-D4 against ωB97M-V": {"on_each_member's_sign": {"agree": 2, "disagree": 0}, "on_each_pair's_order": {"agree": 0, "disagree": 0, "too_close_to_tell": 1}, "mean_difference": -0.05, "mean_absolute_difference_as_percent_of_the_mean_size": 25.0, "mean_absolute_difference_in_changes_between_members_as_percent_of_their_mean_size": null}, "LC-ωPBE-D3(BJ) against ωB97M-V": {"on_each_member's_sign": {"agree": 0, "disagree": 1, "too_close_to_tell": 1}, "on_each_pair's_order": {"agree": 0, "disagree": 0, "too_close_to_tell": 1}, "mean_difference": 1.1, "mean_absolute_difference_as_percent_of_the_mean_size": 110.0, "mean_absolute_difference_in_changes_between_members_as_percent_of_their_mean_size": null}, "CCSD(T) against ωB97M-V": {"on_each_member's_sign": {"agree": 1, "disagree": 0, "too_close_to_tell": 1}, "on_each_pair's_order": {"agree": 0, "disagree": 0, "too_close_to_tell": 1}, "mean_difference": 0.5, "mean_absolute_difference_as_percent_of_the_mean_size": 50.0, "mean_absolute_difference_in_changes_between_members_as_percent_of_their_mean_size": null}}}, {"quantity": "the product's shortest bond from the centre to that ligand, in Å", "methods_and_checks": ["B3LYP-D4 in C-PCM water, with no outer waters. Each species' form was chosen by ωB97M-V, allowing for outer waters, and so needn't be its lowest without them, or in another method."], "members": [{"member": "n = 1", "note": "In [Pb(C₂H₃N₃)(H₂O)₅]²⁺.", "B3LYP-D4": 2.461}, {"member": "n = 2", "note": "In [Pb(C₂H₃N₃)₂(H₂O)₃]²⁺.", "B3LYP-D4": 2.494}]}]}